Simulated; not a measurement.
{"formula": "Ho(OH)3", "space_group": "P6_3/m", "property": "band gap", "method": {"name": "HSE06, without phonons or spin–orbit coupling", "program": "our DFT code"}, "notes": ["Real 4f levels can lie within the gap, and absorb light below it.", "The remaining notes are on the crystal's structure and ground state.", "Ho is calculated as trivalent, with its 4f electrons held in the core, so their moment and levels are left out. Its PAW file is pslibrary's, regenerated with an added f projector that was set by agreement with VASP."], "caution": "The crystal's structure or ground state is in some doubt; see the notes after the results.", "values": {"band_gap_eV": 5.51, "gap_type": "direct", "valence_top_at": "Γ", "conduction_bottom_at": "Γ", "least_direct_gap_eV": 5.51}, "structure": {"cell": {"a": 6.231, "c": 3.501}, "sites": [["Ho", "2c", "1/3", "2/3", 0.25], ["O", "6h", 0.396, 0.0842, 0.25], ["H", "6h", 0.2764, 0.1389, 0.25]], "relaxed_in": "r²SCAN", "starting_structure": "a measured one from the Crystallography Open Database"}, "ground_state": {"method": "r²SCAN", "program": "our DFT code", "energy_above_hull_meV_per_atom": 0, "band_gap_eV": 4.37, "magnetic_order_without_4f_moments": "none"}, "notes_on_the_results": {"notes": ["The remaining notes are on the crystal's structure and ground state.", "Learned potentials relaxed some other structures of this formula and put them higher, and DFT didn't calculate them, so one may still be lower."], "on_the_method": {"known_error": "In our tests on crystals other than halides to which it gave 4 to 6 eV, HSE06 missed 14 measured band gaps by 0.4 eV on average, nearly always too narrow, and 28 edges of absorption by as much, either way."}}, "run_times": {"this_property": ["Our DFT code, HSE06 single point with band energies (14 atoms, 54 k-points, bands at 1 k-point): 14 s on 16 vCPUs (AMD EPYC)."]}}